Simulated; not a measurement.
{"film": "amorphous In–Ga–Zn oxide (In:Ga:Zn = 3:1:1)", "defect": "an oxygen vacancy", "method": "Plane-wave PAW DFT in VASP 6.6.1, with the potentials In_d, Ga_d_GW, Zn, O and H, at 450 eV, in a periodic amorphous cell of about 72 metal atoms, made self-consistent at the one k-point (¼, ¼, ¼). Each run begins with a rough one in PBEsol, which in a charged cell gives a BRMIX warning, as it starts from neutral atoms. Every run is a single point at a structure that r²SCAN relaxed in our DFT code, in a cell that a learned potential had quenched. A defect's structure is a minimum from a search about one site. It needn't be the lowest there, nor its charge the stable one. The cell has one defect for about 100 O, and a uniform background cancels any charge. Its O are matched to the perfect film's by the least movement, which also names any vacant site, and a distance from the defect is from the nearest of that site and its H. r²SCAN and LAK are meta-GGAs, and HSE06 is a screened hybrid. A shift is a core electron's binding energy, as XPS sees it, less its element's mean in the perfect cell. An initial-state shift has no hole, and is that of the depth of r²SCAN's 1s level, for the metals too. A shift with the hole comes from the cost in total energy of taking an electron from one atom's O 1s, In 3d, Ga 2p or Zn 2p shell and out of the cell, while the valence electrons relax, without spin, and the atoms and the other core electrons are held. That cost less the 1s level's depth is set against its mean over eight O, or two atoms of that metal, drawn at random from the perfect cell, and the difference is added to the initial-state shift. A defect's cell is aligned with the perfect one on the levels of the half of the atoms that lie furthest from the defect. The atoms described are any hydroxyl's O, the nearest metal to any H on metal and, where electrons are trapped, the nearby metal or pair of metals whose spheres gain most s electrons in r²SCAN. Beside an H, those must also match the metals that hold the electrons in our DFT code. If that leaves no O or no metal, the most changed one is added, which is that within 4 Å whose 1s level the defect moves most, up or down. In, Ga and Zn count as bonded to O within 2.65, 2.35 and 2.5 Å, and to H within 2.45, 2.2 and 2.25, and H to O within 1.3.", "film's_making": "The film is modelled by 8 cubic, periodic and stoichiometric cells of 168 atoms, with no surface and no hydrogen of their own. A learned potential cooled each from a melt, at 10 K/ps from 1,900 to 700 K, at no pressure. r²SCAN relaxed the cells to zero pressure, though a cube keeps a shear stress of about 1 GPa, and aged them: it put a vacancy (neutral, and +2) or a proton at each O, or a hydride beside each metal atom, relaxed, undid that and relaxed again, and kept any form that was over 0.04 eV lower with no O–O or metal–metal bond. A wider search can still find lower ones. A sputtered or ALD film isn't made so, and its structure may differ.", "known_errors": "An initial-state shift can have the wrong sign beside a defect: in our first 450 or so defects, r²SCAN's hole added 0.4 to 1.0 eV at a hydroxyl, and took 0.3 to 1.0 eV from a metal with trapped electrons, 0.2 ± 0.1 from a hydride's metal and 0.1 ± 0.2 from an O beside a vacancy. Beside a charged defect that was alone, with no free carriers, the shifts would be roughly 0.2 eV higher for each positive charge and lower for each negative one, which can be 100% of them, and that isn't added. The few drawn atoms leave the zero of the shifts with a hole unsure by about 0.04 eV, or 8% of a shift of 0.5 eV. In five defects' cells, a cutoff of 600 eV or four k-points moved r²SCAN's shifts by at most 0.01 eV, or 2% of their mean size. Between gases, such shifts were within about 5% of those of PySCF with all electrons, though each metal had only two or three gases. No larger cell was tried, and no second code has repeated a film.", "lab_check": "Against hydroxyls' measured O 1s shifts in eight crystalline hydroxides and oxyhydroxides, r²SCAN's were 14% (0.16 eV) off on average, mostly too small, which passes our bar of 25%. LAK's and HSE06's were 12% off. In amorphous InGaZnO₄, ZnGa₂O₄ and ZnAl₂O₄, seven separations of O 1s from a metal's line, less the same in that metal's own oxide, were 92% (0.23 eV) off in r²SCAN, which misses that bar, though the sources themselves scatter by 0.1 to 0.3 eV. The shifts of metal–metal bonds in GaSe and InSe had the right sign and were 33% too small, but are too few for a test. No shift at a vacancy or a hydride was checked.", "series": "XPS shifts: oxygen vacancies in amorphous In–Ga–Zn oxide (In:Ga:Zn = 3:1:1)", "cell": {"name": "cell 2, site 106", "atoms_with_no_defect": "In42 Ga14 Zn14 O98", "side_Å": 12.91, "film's_density_g/cm³": 6.27}, "charge": "+2", "metals_about_the_vacant_site_in_the_perfect_film": "In2Zn2", "atoms_within_4_Å_of_the_defect_or_described_below,_by_their_numbers_in_this_cell,_xyz_in_Å": "the vacant site: 0.00 0.00 0.00; Zn 59: 0.43 -1.19 1.81; O 135: 2.03 -0.59 0.73; In 29: 2.07 0.10 -1.26; In 37: -0.95 1.70 1.55; O 126: 0.30 -2.55 0.16; O 106: -2.39 -0.98 -0.27; O 105: 0.69 1.04 -2.38; Zn 63: -1.19 -2.20 -1.05; O 111: 0.79 0.89 2.49; O 113: -1.58 -0.32 2.27; O 145: -2.39 2.13 0.18; O 110: 2.57 2.17 -0.20; O 93: -2.10 1.39 -2.34; Ga 44: -3.19 0.37 -1.24; Ga 51: -2.80 -1.41 1.44; In 31: 2.66 1.37 1.76; O 154: 0.17 3.49 0.83; In 13: -0.74 0.06 -3.53; O 119: -1.03 -1.99 -2.91; O 163: 2.20 -1.75 -2.36; In 17: -1.56 3.47 -1.14; In 5: 2.08 -3.30 -0.73", "atoms": [{"line": "O 1s of atom 105", "is": "the most changed O within 4 Å", "neighbours_(and_how_many_O_each_metal_has)": "In at 2.01 Å (5 O), In at 2.08 Å (6 O), In at 2.16 Å (5 O)", "from_the_defect_Å": 2.69, "in_the_perfect_film": "In at 2.03 Å (6 O), In at 2.06 Å (6 O), In at 2.09 Å (6 O)", "moved_from_there_Å": 0.44, "initial-state_shift_in_r²SCAN_eV": -0.22, "of_which_the_change_from_the_perfect_film_eV": 0.61, "shift_with_the_hole_eV": {"r²SCAN": -0.18, "LAK": -0.15, "HSE06": -0.18}}, {"line": "In 3d of atom 37", "is": "the most changed metal within 4 Å", "neighbours": "O at 2.03, 2.03, 2.14, 2.23 and 2.23 Å; nearest metal Ga at 3.05 Å", "from_the_defect_Å": 2.49, "in_the_perfect_film": "O at 2.07, 2.12, 2.17, 2.20, 2.23 and 2.36 Å; nearest metal Zn at 3.04 Å", "moved_from_there_Å": 0.32, "initial-state_shift_in_r²SCAN_eV": 0.35, "of_which_the_change_from_the_perfect_film_eV": 0.57, "shift_with_the_hole_eV": {"r²SCAN": 0.34, "LAK": 0.34, "HSE06": 0.38}}], "other_atoms_within_4_Å": {"columns": "the atom (and its neighbours), its distance from the defect in Å, its initial-state shift in r²SCAN, and the change in that from the perfect film, in eV", "rows": ["Zn 59 (5 O) 2.21 0.53 0.32", "O 135 (In2GaZn) 2.24 0.23 -0.23", "In 29 (5 O, was 6 O) 2.42 -0.11 0.32", "O 126 (In2Zn2) 2.58 0.64 0.18", "O 106 (Ga2Zn) 2.60 0.53 0.21", "Zn 63 (4 O) 2.71 0.47 0.20", "O 111 (In2GaZn) 2.76 0.75 0.32", "O 113 (InGaZn2, was InGaZn) 2.78 0.27 0.46", "O 145 (In2Zn) 3.21 0.33 0.29", "O 110 (In3Ga) 3.37 0.67 0.25", "O 93 (In2Ga2, was InGa2) 3.44 0.03 0.21", "Ga 44 (4 O) 3.44 -0.23 -0.01", "Ga 51 (4 O) 3.45 0.27 0.18", "In 31 (5 O) 3.47 0.02 -0.16", "O 154 (In2Ga2) 3.59 0.57 0.22", "In 13 (6 O) 3.60 0.04 0.45", "O 119 (In3Zn) 3.68 0.65 0.18", "O 163 (In4) 3.68 -0.17 -0.08", "In 17 (6 O, was 5 O) 3.97 0.47 0.03", "In 5 (5 O) 3.97 0.02 0.05"]}, "initial-state_shifts_in_r²SCAN_of_the_cell's_97_O": {"mean_change_from_the_perfect_film_of_the_12_within_4_Å_eV": 0.22, "greatest_eV": {"here": 0.81, "at_the_same_sites_in_the_perfect_film": 0.88}, "number_over_+0.8_eV": {"here": 1, "at_the_same_sites_in_the_perfect_film": 1}}, "rough_addition_to_the_shifts_beside_the_defect_if_it_were_alone,_with_no_background_or_free_carriers,_as_a_point_charge_in_the_film's_calculated_static_permittivity_eV": 0.37, "mean_seconds_for_one_hole_on_16_vCPUs,_with_the_last_two_starting_from_r²SCAN's_orbitals": {"the start in PBEsol": 216, "r²SCAN": 295, "LAK": 396, "HSE06": 2223}, "run_times": ["r²SCAN ground state, with core levels and field gradients, in VASP, 2 runs (167 to 168 atoms): 489 to 664 s each on 16 vCPUs (AMD EPYC).", "single points with a core hole in r²SCAN, then LAK, then HSE06, in VASP, 2 runs (167 atoms): 2,519 to 3,745 s each on 16 vCPUs (AMD EPYC, Intel Xeon).", "LAK ground state, with core levels and field gradients, in VASP (167 atoms): 508 s on 16 vCPUs (AMD EPYC).", "HSE06 ground state, with core levels and field gradients, in VASP (167 atoms): 3,298 s on 16 vCPUs (AMD EPYC)."]}